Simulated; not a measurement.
{"property": "hyperfine couplings of a paramagnetic defect, as ESR and ENDOR would see them", "host": "zinc-blende GaAs", "formula": "GaAs", "defect": "Ga on a site of As next to a vacancy of As", "symbol": "Ga_As–v_As", "charge": 2, "spin_S": "1/2", "method": "Every coupling is calculated by DFT, and not measured, in the plane-wave PAW program VASP 6.6.1 (a patched build), with the tensors as in Szász, Hornos, Marsman and Gali (Phys. Rev. B 88, 075202). Each is under its method's name: the screened hybrid HSE06; DD-PBE0, an unscreened hybrid with a share of 1/ε∞ = 0.086 of exact exchange (with ε∞ from r²SCAN in our DFT code); the meta-GGA r²SCAN; or the GGA PBEsol. With less exact exchange a trapped carrier tends to spread further. The cell has 216 sites, on r²SCAN's lattice from our DFT code, with one mean-value k-point, a cutoff of 280 eV and the PAW files As_GW and Ga_GW. The starting structure and the spin came from an earlier search over sites, shapes and spins, in r²SCAN and HSE06 in our DFT code. HSE06 relaxed it at that spin, aiming at forces under 0.05 eV/Å. Each method was then made self-consistent at that one structure and spin, from HSE06's orbitals. To show the one k-point's error, which is probably smaller in the hybrids, PBEsol was also run on a 2×2×2 Monkhorst–Pack mesh. It leaves out the frozen core's polarisation at As and Ga. No quadrupole coupling is given for Ga, as the field gradient there depends too much on the PAW file or on spin–orbit coupling. The calculation is scalar-relativistic, with no spin–orbit coupling, and so has no g shift and no orbital term. It has no vibrations either. Nuclear spins, moments and abundances are from EasySpin's table, after Stone (IAEA INDC(NDS)-0658 and 0650).", "lab_check": "For nuclei other than transition-metal guests' own, the method passed its check against 73 measured couplings of 45 centres: HSE06's median error in a coupling's size was 7%, with 65 within 30%. DD-PBE0's was 7%, r²SCAN's 10% and PBEsol's 19%. HSE06's median error in 16 measured quadrupole couplings' sizes was 8%, and 58 of 71 centres had the point group of their source's model. Signs weren't checked, and many of the measured values were read from abstracts or from others' tables. Another 8 measured centres have no finished calculation.", "known_error": "In tests in HSE06 on a few centres, the largest coupling of the atom with the most spin changed by up to 7% in a cell twice as large (5 centres, in SiC, AlN, Si₃N₄ and HfO₂), by up to 3% with a higher cutoff and finer grids (9 centres), and by under 1% when relaxed further (10). In the first two of those tests, weaker couplings changed by up to 11% and 6%. All of those were at the Γ point. For five more centres in smaller cells of InGaZnO₄, In₂O₃ and ZnO, three of them at a mean-value point, the higher cutoff and finer grids changed none by over 4%. In narrower gaps the spin reaches further, and the errors are larger: for Se⁺ in Si, in PBEsol, 512 sites on a mesh changed the nearest Si's coupling by about 20%, and a weaker one by over a factor of two. Each PAW file was tested on a few small radicals or free ions, against all-electron X2C in PySCF in the same functional, with the coupling's operator by our own code. Each isotope below has VASP's error in a for the worst test with s-like spin, and for the worst with pure p or d spin, whose a comes from polarisation alone, where there was such a test. Those errors are percentages of the all-electron HSE06 value, and a positive one lies on the side away from zero. With p or d spin, much of r²SCAN's and PBEsol's difference from HSE06 in a is this error in the core's treatment, so b and the atoms' spins compare the functionals more fairly. The field gradients weren't tested in that way. Quadrupole couplings of B, Zn, Ga, Ge and In may be somewhat off. Searching 61 defects again, with three times the random moves, found a lower state at 7 of their 183 stable charges (4%).", "definitions": "Couplings are for H = S·A·I, with the state's whole spin S, and include the sign of the isotope's magnetic moment. The isotropic part a is the contact term. The axial part b is half of the dipolar principal value of largest size, so an axial tensor has a + 2b along its axis and a − b across it. At g = 2, 28.0 MHz splits a line by 1 mT. Vzz is the electric field gradient's principal value of largest size, and η is |Vxx − Vyy|/|Vzz|. In the methods other than HSE06, b and Vzz are from the principal values whose axes lie nearest to HSE06's. An atom's spin is the net spin, in electrons, of all the space that is nearer to it than to any other atom, so a vacancy's is shared among its neighbours. The parts by angular momentum are those within its PAW sphere, which misses much of a diffuse orbital and can take in some of a neighbour's. Places are in Å from the defect's middle. They and the axes are in the Cartesian frame of the primitive cell below. A small v is a vacancy.", "notes": ["In HSE06 13% of the net spin lies on the half of the cell's atoms that are furthest from the defect and from its main spins, so its couplings probably depend on the cell's size."], "structure_in_HSE06": {"in_words": "One Ga lies on a 4-fold site of As, with 4 Ga at 2.35 to 2.46 Å. A 4-fold site of As is empty, 3.97 Å from the Ga. A host's atom between the sites, with an empty site beside it, has sometimes just swung aside, with its bonds whole.", "atoms_as_element_x_y_z_spin": ["Ga 1.41 0.04 1.40 0.23", "Ga 0.24 -1.65 0.25 0.00", "Ga 2.87 1.45 0.05 0.13", "Ga 2.76 -1.47 2.77 0.00", "Ga 0.04 1.45 2.88 0.13", "Ga -3.11 1.69 0.34 0.00", "Ga -3.12 -1.79 -3.12 0.00", "Ga 0.34 1.69 -3.11 0.00"]}, "spin_on_all_atoms_by_element": {"HSE06": {"As": 0.41, "Ga": 0.59}, "DD-PBE0": {"As": 0.46, "Ga": 0.54}, "r²SCAN": {"As": 0.45, "Ga": 0.55}, "PBEsol": {"As": 0.5, "Ga": 0.5}, "PBEsol on the mesh": {"As": 0.5, "Ga": 0.5}}, "isotopes": {"⁶⁹Ga": {"I": "3/2", "γ/2π_MHz/T": 10.248, "Q_barn": 0.171, "natural_abundance_percent": 60.108, "tests_on_radicals": {"with s-like spin": {"all_electron_a_in_HSE06_MHz": 1783, "VASP's_error_percent": {"HSE06": 1, "r²SCAN": -4, "PBEsol": 1}}, "with pure p spin": {"all_electron_a_in_HSE06_MHz": -310, "VASP's_error_percent": {"HSE06": 6, "r²SCAN": 39, "PBEsol": 2}}, "VASP's_error_in_b_in_HSE06_percent": 3}}, "⁷⁵As": {"I": "3/2", "γ/2π_MHz/T": 7.315, "Q_barn": 0.314, "natural_abundance_percent": 100.0, "tests_on_radicals": {"with s-like spin": {"all_electron_a_in_HSE06_MHz": 1127, "VASP's_error_percent": {"HSE06": 2, "r²SCAN": -3, "PBEsol": 3}}, "with pure p spin": {"all_electron_a_in_HSE06_MHz": -25.0, "VASP's_error_percent": {"HSE06": 43, "r²SCAN": 218, "PBEsol": -30}}, "VASP's_error_in_b_in_HSE06_percent": 1}}}, "about_the_shells": "No symmetry was imposed on the runs. The approximate point group has those of the crystal's operations that keep the nearby atoms within 0.07 Å (0.2 Å in a flexible network, if its bonds match), and the main spins and their couplings within 15%, in HSE06 or on a mesh if one was run. Spins and tensors are averaged over it, since the supercell and its k-point often have less symmetry than the defect. Where they split like nuclei by more than that, the group found is too low. A shell is the nuclei of one element that lie about as far from the defect's middle and whose principal values match within about 5% of the largest, by symmetry or by chance. Its values are their mean, and its place, neighbours and axis are those of one of them. Only the defect's own atoms, those with the most spin and the most strongly coupled are given, and none that lies nearly as close to the defect's image in the next cell. The values are for one frozen structure, whose spin can be gathered on fewer atoms than ESR finds. A real centre that hops or tunnels between like distortions shows their average, and one on another of the host's sites may differ.", "approximate_point_group": "Cs", "shells": [{"nucleus": "⁶⁹Ga", "count": 1, "role": "the defect's own and the one with the most spin in HSE06", "place_Å": "1.41 0.04 1.40", "neighbours": "4 Ga at 2.35 to 2.46 Å", "spin_on_each_atom": {"HSE06": 0.227, "DD-PBE0": 0.196, "r²SCAN": 0.204, "PBEsol": 0.167, "PBEsol on the mesh": 0.165}, "spin_in_its_sphere_in_HSE06": {"s": -0.002, "p": 0.205, "d": 0.011}, "isotropic_a_MHz": {"HSE06": -102, "DD-PBE0": -64.1, "r²SCAN": -122, "PBEsol": -20.1, "PBEsol on the mesh": -19.9}, "axial_b_MHz": {"HSE06": 78.9, "DD-PBE0": 68.0, "r²SCAN": 75.0, "PBEsol": 56.9, "PBEsol on the mesh": 51.3}, "principal_values_in_HSE06_MHz": [-183, -178, 56.2], "axis_of_b_in_HSE06": "-0.71 0.00 0.71"}, {"nucleus": "⁶⁹Ga", "count": 2, "place_Å": "0.04 1.45 2.88", "from_the_nearest_atom_with_the_most_spin_Å": 2.46, "neighbours": "3 As at 2.43 to 2.47 Å and 1 Ga at 2.46 Å", "spin_on_each_atom": {"HSE06": 0.134, "DD-PBE0": 0.115, "r²SCAN": 0.12, "PBEsol": 0.098, "PBEsol on the mesh": 0.093}, "spin_in_its_sphere_in_HSE06": {"s": 0.02, "p": 0.103, "d": 0.009}, "isotropic_a_MHz": {"HSE06": 273, "DD-PBE0": 237, "r²SCAN": 231, "PBEsol": 219, "PBEsol on the mesh": 206}, "axial_b_MHz": {"HSE06": 44.3, "DD-PBE0": 37.1, "r²SCAN": 41.2, "PBEsol": 30.4, "PBEsol on the mesh": 29.0}, "principal_values_in_HSE06_MHz": [362, 231, 227], "axis_of_b_in_HSE06": "-0.55 0.55 0.63"}, {"nucleus": "⁷⁵As", "count": 2, "place_Å": "-1.37 -0.04 4.26", "from_the_nearest_atom_with_the_most_spin_Å": 3.99, "neighbours": "4 Ga at 2.44 to 2.47 Å", "spin_on_each_atom": {"HSE06": 0.07, "DD-PBE0": 0.067, "r²SCAN": 0.068, "PBEsol": 0.062, "PBEsol on the mesh": 0.054}, "spin_in_its_sphere_in_HSE06": {"s": 0.003, "p": 0.038, "d": 0.001}, "isotropic_a_MHz": {"HSE06": 45.6, "DD-PBE0": 36.1, "r²SCAN": 52.4, "PBEsol": 35.5, "PBEsol on the mesh": 35.2}, "axial_b_MHz": {"HSE06": 26.7, "DD-PBE0": 25.4, "r²SCAN": 26.2, "PBEsol": 23.4, "PBEsol on the mesh": 19.8}, "principal_values_in_HSE06_MHz": [99.0, 20.1, 17.7], "axis_of_b_in_HSE06": "-0.68 -0.24 0.69", "quadrupole_coupling_eQVzz/h_MHz": {"HSE06": 18.2, "DD-PBE0": 16.6, "r²SCAN": 16.4, "PBEsol": 14.6, "PBEsol on the mesh": 14.6}, "η_in_HSE06": 0.31}, {"nucleus": "⁶⁹Ga", "count": 1, "place_Å": "0.24 -1.65 0.25", "from_the_nearest_atom_with_the_most_spin_Å": 2.35, "neighbours": "1 Ga at 2.35 Å and 2 As at 2.43 to 2.44 Å", "spin_on_each_atom": {"HSE06": -0.004, "DD-PBE0": -0.002, "r²SCAN": -0.003, "PBEsol": 0.001, "PBEsol on the mesh": 0.004}, "spin_in_its_sphere_in_HSE06": {"s": -0.005, "p": -0.006, "d": 0.006}, "isotropic_a_MHz": {"HSE06": -75.3, "DD-PBE0": -57.2, "r²SCAN": -47.3, "PBEsol": -43.7, "PBEsol on the mesh": -40.6}, "axial_b_MHz": {"HSE06": -1.32, "DD-PBE0": -1.22, "r²SCAN": -0.94, "PBEsol": -1.15, "PBEsol on the mesh": -1.54}, "principal_values_in_HSE06_MHz": [-77.9, -74.2, -73.7], "axis_of_b_in_HSE06": "-0.50 0.70 -0.50"}, {"nucleus": "⁶⁹Ga", "count": 1, "place_Å": "2.76 -1.47 2.77", "from_the_nearest_atom_with_the_most_spin_Å": 2.45, "neighbours": "1 Ga at 2.45 Å and 3 As at 2.47 to 2.50 Å", "spin_on_each_atom": {"HSE06": 0.003, "DD-PBE0": 0.004, "r²SCAN": 0.002, "PBEsol": 0.005, "PBEsol on the mesh": 0.009}, "spin_in_its_sphere_in_HSE06": {"s": -0.003, "p": -0.003, "d": 0.005}, "isotropic_a_MHz": {"HSE06": -44.1, "DD-PBE0": -35.7, "r²SCAN": -28.9, "PBEsol": -27.8, "PBEsol on the mesh": -22.2}, "axial_b_MHz": {"HSE06": 0.66, "DD-PBE0": 0.51, "r²SCAN": 0.39, "PBEsol": 0.41, "PBEsol on the mesh": 1.41}, "principal_values_in_HSE06_MHz": [-45.1, -44.5, -42.8], "axis_of_b_in_HSE06": "-0.22 0.95 -0.22"}, {"nucleus": "⁶⁹Ga", "count": 2, "place_Å": "-2.81 1.37 5.68", "from_the_nearest_atom_with_the_most_spin_Å": 6.15, "neighbours": "4 As at 2.45 to 2.47 Å", "spin_on_each_atom": {"HSE06": 0.019, "DD-PBE0": 0.018, "r²SCAN": 0.019, "PBEsol": 0.018, "PBEsol on the mesh": 0.017}, "spin_in_its_sphere_in_HSE06": {"s": 0.002, "p": 0.013, "d": 0.004}, "isotropic_a_MHz": {"HSE06": 18.8, "DD-PBE0": 18.1, "r²SCAN": 20.4, "PBEsol": 20.7, "PBEsol on the mesh": 27.0}, "axial_b_MHz": {"HSE06": 6.53, "DD-PBE0": 6.22, "r²SCAN": 6.58, "PBEsol": 5.73, "PBEsol on the mesh": 5.1}, "principal_values_in_HSE06_MHz": [31.9, 12.7, 11.8], "axis_of_b_in_HSE06": "-0.58 0.55 0.60"}, {"nucleus": "⁷⁵As", "count": 2, "caution": "Some of these results are doubtful; see the notes after them.", "place_Å": "1.44 2.83 4.30", "from_the_nearest_atom_with_the_most_spin_Å": 4.02, "neighbours": "4 Ga at 2.43 to 2.46 Å", "spin_on_each_atom": {"HSE06": 0.022, "DD-PBE0": 0.022, "r²SCAN": 0.022, "PBEsol": 0.022, "PBEsol on the mesh": 0.022}, "spin_in_its_sphere_in_HSE06": {"p": 0.012, "d": 0.001}, "isotropic_a_MHz": {"HSE06": 4.42, "DD-PBE0": 4.34, "r²SCAN": 8.89, "PBEsol": 6.45, "PBEsol on the mesh": 5.85}, "axial_b_MHz": {"HSE06": 9.35, "DD-PBE0": 9.52, "r²SCAN": 9.53, "PBEsol": 9.24, "PBEsol on the mesh": 8.43}, "principal_values_in_HSE06_MHz": [23.1, -6.11, -3.74], "axis_of_b_in_HSE06": "-0.09 0.55 0.83", "quadrupole_coupling_eQVzz/h_MHz": {"HSE06": -9.68, "DD-PBE0": -12.6, "r²SCAN": -11.6, "PBEsol": -15.1, "PBEsol on the mesh": -9.77}, "η_in_HSE06": 0.32, "notes_on_the_results": {"caution": ["Between the one k-point and the mesh, PBEsol differs by over a third in this shell's quadrupole coupling, so every method is rough there."]}}, {"nucleus": "⁷⁵As", "count": 2, "place_Å": "1.48 2.89 -1.38", "from_the_nearest_atom_with_the_most_spin_Å": 3.98, "neighbours": "4 Ga at 2.39 to 2.47 Å", "spin_on_each_atom": {"HSE06": 0.015, "DD-PBE0": 0.015, "r²SCAN": 0.014, "PBEsol": 0.014, "PBEsol on the mesh": 0.016}, "spin_in_its_sphere_in_HSE06": {"p": 0.007, "d": 0.001}, "isotropic_a_MHz": {"HSE06": 6.26, "DD-PBE0": 5.78, "r²SCAN": 10.0, "PBEsol": 6.2, "PBEsol on the mesh": 5.26}, "axial_b_MHz": {"HSE06": 6.18, "DD-PBE0": 5.87, "r²SCAN": 5.95, "PBEsol": 5.33, "PBEsol on the mesh": 5.75}, "principal_values_in_HSE06_MHz": [18.6, 0.94, -0.78], "axis_of_b_in_HSE06": "-0.10 -0.64 0.76", "quadrupole_coupling_eQVzz/h_MHz": {"HSE06": 40.2, "DD-PBE0": 36.8, "r²SCAN": 38.0, "PBEsol": 33.5, "PBEsol on the mesh": 35.2}, "η_in_HSE06": 0.78}], "agreement_between_methods": {"about": "Each is against HSE06. The overlap is 1 − Σ|s − s′|/Σ(|s| + |s′|) over all atoms, and is 1 where their spins are the same. The counts and the mean are over the shells above that have a principal value of 5 MHz or more in HSE06, and the mean is of the changes' sizes, in the principal value whose axis lies nearest to that of HSE06's largest.", "DD-PBE0": {"overlap_of_the_atoms'_spins": 0.92, "shells_with_the_same_sign_of_a": "8 of 8", "same_strongest_shell": true, "mean_change_in_the_largest_principal_value_percent": 13}, "r²SCAN": {"overlap_of_the_atoms'_spins": 0.94, "shells_with_the_same_sign_of_a": "8 of 8", "same_strongest_shell": true, "mean_change_in_the_largest_principal_value_percent": 18}, "PBEsol": {"overlap_of_the_atoms'_spins": 0.85, "shells_with_the_same_sign_of_a": "8 of 8", "same_strongest_shell": true, "mean_change_in_the_largest_principal_value_percent": 24}}, "host_crystal": {"space_group": "F-43m", "primitive_cell_Å": ["2.8340 -2.8341 0.0000", "-2.8340 0.0000 -2.8340", "2.8340 2.8341 0.0000"], "supercell_matrix": [[3, 6, 3], [3, 0, 3], [3, 0, -3]], "nearest_image_Å": 17}, "run_times": ["a rough start in PBEsol or PBEsol+U, an HSE06 relaxation, and the couplings in HSE06 and then in the three other methods, and in PBEsol on a mesh, in VASP (215 atoms): 7,569 s on 32 vCPUs (AMD EPYC)."]}